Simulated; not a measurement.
{"formula": "Pd5Ge3", "space_group": "C2/c", "property": "electric field gradients and quadrupole couplings", "method": {"name": "r²SCAN", "program": "our DFT code", "known_error": "In our tests on 74 crystals, 83 quadrupole couplings of various elements lay typically 10% from the measured ones, and within 25% four times in five, though small ones can be far off."}, "notes": ["The gradients are for atoms at rest. Vzz is the tensor's principal value of largest size. A coupling is the size of eQVzz/h, for the isotope's tabulated quadrupole moment Q (Stone, IAEA, INDC(NDS)-0833, 2021). A site's number counts its element's sites in the structure's order."], "caution": "Some of these results are doubtful; see the notes after them.", "values": {"sites": {"Pd1": {"Vzz_1e21_V_per_m2": 6.92, "asymmetry": 0.46, "isotope": "105Pd", "quadrupole_coupling_size_MHz": 110, "highest_NQR_line_MHz": 31.9}, "Pd2": {"Vzz_1e21_V_per_m2": -3.85, "asymmetry": 0.65, "isotope": "105Pd", "quadrupole_coupling_size_MHz": 61.5, "highest_NQR_line_MHz": 17.2}, "Pd3": {"Vzz_1e21_V_per_m2": -3.26, "asymmetry": 0.41, "isotope": "105Pd", "quadrupole_coupling_size_MHz": 52.0, "highest_NQR_line_MHz": 15.1}, "Ge1": {"Vzz_1e21_V_per_m2": -10.7, "asymmetry": 0.27, "Vzz_axis": "at 43° to its shortest bond (to Pd)", "isotope": "73Ge", "quadrupole_coupling_size_MHz": 50.5, "highest_NQR_line_MHz": 8.37}, "Ge2": {"Vzz_1e21_V_per_m2": -7.46, "asymmetry": 0.39, "Vzz_axis": "at 17° to its shortest bond (to Pd)", "isotope": "73Ge", "quadrupole_coupling_size_MHz": 35.3, "highest_NQR_line_MHz": 5.82}}}, "structure": {"cell": {"a": 11.864, "b": 7.346, "c": 6.883, "beta": 124.3}, "sites": [["Pd", "4c", 0.25, 0.25, 0], ["Pd", "8f", 0.0738, 0.1764, 0.1406], ["Pd", "8f", 0.1429, 0.431, 0.5588], ["Ge", "4e", 0, 0.6624, 0.25], ["Ge", "8f", 0.1802, 0.0889, 0.5668]], "relaxed_in": "r²SCAN", "starting_structure": "a guess, made by putting other elements into another crystal's structure, and relaxing or resizing it with learned potentials"}, "ground_state": {"method": "r²SCAN", "program": "our DFT code", "energy_above_hull_meV_per_atom": 83, "magnetic_order": "none"}, "notes_on_the_results": {"notes": ["By Löwdin's projections, Ge1's p orbital along the axis of Vzz holds 1.04 electrons, and the two across it 0.87 each on average; Ge2's p orbital along the axis of Vzz holds 1.00 electrons, and the two across it 0.89 each on average. These counts move charge from anions to cations, so they compare only between sites with like neighbours, and to about 0.03 electron. In our tests an imbalance of under 0.2 electron followed the gradient poorly.", "The gradient at Pd1, Pd2 and Pd3 is what is left of large parts that cancel. In our repeats of gradients over 0.3 × 10²¹ V/m² that passed our other checks, our DFT code's and VASP's sizes differed by over a quarter at 3 of 36 sites of Pd and 12 of 55 of Pt.", "At Pd1, Pd2 and Pd3, a coarser mesh of k-points may change the gradient by up to a quarter, or by 0.04 × 10²¹ V/m² where it is small."]}, "run_times": {"this_property": ["Our DFT code, r²SCAN single point with electric field gradients, 2 runs (16 atoms): 20 s (7×7×7 k-mesh) and 44 s (810 k-points) on 16 vCPUs (AMD EPYC).", "Our DFT code, r²SCAN single point (16 atoms, 7×7×7 k-mesh): 29 s on 16 vCPUs (AMD EPYC).", "Together these used 25 vCPU-minutes."]}}